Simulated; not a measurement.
{"formula": "Co2FeGa", "space_group": "Fm-3m", "property": "relaxed structure and ground state", "method": {"name": "revPBE+D3", "program": "dft", "in_general": "The crystal is relaxed with density functional theory in a plane-wave PAW code, using revPBE+D3, with spin. That is revPBE, a GGA functional, with the D3(BJ) correction for dispersion forces. DFT starts from a learned potential's guess (PET-MAD or PET-OMat) where that lies near the starting structure, and from the starting structure too where the guess goes far. A few collinear magnetic orders are tried wherever a moment survives, and the relaxation keeps the starting symmetry unless such an order lowers it. All this is at 0 K, for perfectly ordered crystals, without zero-point energy, spin–orbit coupling or a Hubbard U."}, "values": {"volume_Å3_per_atom": 11.26, "density_g_per_cm3": 8.98, "formation_energy_eV_per_atom": -0.281, "band_gap_eV": 0.0, "magnetic_order": "ferromagnetic", "net_spin_moment_μB_per_formula_unit": 5.01, "largest_atomic_spin_moment_μB": 2.76}, "structure": {"cell": {"a": 5.648}, "sites": [["Co", "8c", 0.25, 0.25, 0.25], ["Fe", "4a", 0, 0, 0], ["Ga", "4b", 0.5, 0.5, 0.5]], "relaxed_in": "revPBE+D3", "starting_structure": "a measured one from the Crystallography Open Database", "before_relaxation": {"space_group": "Fm-3m", "cell": {"a": 5.737}, "sites": [["Co", "8c", 0.25, 0.25, 0.25], ["Fe", "4a", 0, 0, 0], ["Ga", "4b", 0.5, 0.5, 0.5]]}}, "measured": ["Measured at an unlisted temperature: a = 5.737 Å (Buschow et al., Journal of Magnetism and Magnetic Materials 38, 1, 1983; COD 1524168). The relaxed volume is 4.6% smaller."], "notes_on_the_results": {"notes": ["Relaxed Co₂FeGa: space group Fm-3m, 4 atoms in the primitive cell, 11.26 Å³ per atom, 8.98 g/cm³", "Neighbours: Co has 4 Fe at 2.45 Å, 4 Ga at 2.45 Å and 6 Co at 2.82 Å. Fe has 8 Co at 2.45 Å and 6 Ga at 2.82 Å. Ga has 8 Co at 2.45 Å and 6 Fe at 2.82 Å. The shortest Fe–Fe distance is 3.99 Å and Ga–Ga 3.99 Å.", "Formation energy: −0.281 eV per atom, from ferromagnetic hcp Co (space group P6_3/mmc), ferromagnetic bcc Fe (space group Im-3m) and α-Ga (space group Cmce).", "Magnetism: ferromagnetic, with a net moment of 5.01 μB per formula unit (μ₀M = 1.296 T). The moments within atomic spheres, whose radii are about 0.4 of each atom's shortest bond and so grow with it, are Co 1.22, Fe 2.76, Ga −0.04 μB.", "This is the lowest state found from nine collinear starts. On the structure relaxed from parallel spins, rougher runs with fewer k-points give the states these energies in meV per Co or Fe atom, by the share of pairs that are opposed: parallel, 0; 1/4 of Co–Fe at 2.45 Å, 1/3 of Co–Co at 2.82 Å and half of Fe–Fe at 3.99 Å, +123; 1/4 of Co–Fe at 2.45 Å, half of Co–Co at 2.82 Å and half of Fe–Fe at 3.99 Å (0.9 μB on Co), +145. With each relaxed and with the full k-points, the best other state of short period lies 143 meV per Co or Fe atom higher. An order that turns over less often, as with two layers up and two down, or unevenly, as with one spin in four, lies closer to parallel spins, at +123 meV per Co or Fe atom in the rougher runs, but isn't counted as the best other state. The list leaves out further states, from +167 up.", "Band gap (revPBE+D3): none, so it is a metal. Its electrons could fill whole bands, but these overlap the next by at least 1.60 eV. The density of states at the Fermi level, averaged over about 0.1 eV, is 0.24 per eV per atom. Its spin polarisation is 77%, in favour of the majority spin."]}, "run_times": {"this_calculation": ["revPBE+D3 single point, 8 runs: from 4 s (4 atoms, 6×6×6 k-mesh, spin-polarised) to 29 s (8 atoms, 1,323 k-points, spin-polarised) on 4 vCPUs (Intel Xeon), summing to 86 s.", "revPBE+D3 relaxation, 2 runs (4 atoms, spin-polarised): 8 s (9×9×9 k-mesh, 6 steps) and 20 s (17×17×17 k-mesh, 4 steps) on 4 vCPUs (Intel Xeon).", "revPBE+D3 relaxation (8 atoms, 500 k-points, spin-polarised, 6 steps): 12 s on 16 vCPUs (Intel Xeon).", "revPBE+D3 single point, 3 runs (spin-polarised, light settings): from 7 s (4 atoms, 9×9×9 k-mesh) to 38 s (8 atoms, 512 k-points) on 4 vCPUs (Intel Xeon), summing to 68 s.", "revPBE+D3 single point (16 atoms, 256 k-points, spin-polarised, light settings): 24 s on 16 vCPUs (Intel Xeon).", "revPBE+D3 single point with band energies (4 atoms, 17×17×17 k-mesh, bands at 177 k-points, spin-polarised): 20 s on 4 vCPUs (Intel Xeon).", "s-dftd3, D3 dispersion energies at several volumes (4 atoms): 2 s on 4 vCPUs (AMD EPYC).", "Together these used 23 vCPU-minutes."]}}